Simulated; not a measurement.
{"formula": "Li(H2SeO3)(HSeO3)", "space_group": "Pc", "property": "the gap in a hybrid made for molecules, with unscreened exchange at long range", "method": {"name": "a long-range corrected hybrid, starting from the crystal as relaxed in r²SCAN", "program": "dft", "settings": {"hybrid": "LC-wPBE"}, "run_in": "LC-ωPBE", "as_run": ["The DFT code calculated the crystal as relaxed in r²SCAN, with no atom moved, in LC-ωPBE, which has no exact exchange at short range and 100% at long range, on PBE."], "in_general": "CAM-B3LYP (Yanai et al., 2004) and LC-ωPBE (Vydrov and Scuseria, 2006) lack a crystal's screening. Spin–orbit coupling and zero-point motion are left out. Allowing for those, in our tests CAM-B3LYP's gaps were 1 to 3 eV too wide in semiconductors and main-group oxides, and LC-ωPBE's 4 to 5, reaching 5 and 7 with partly filled d shells. CAM-B3LYP was within about 1 eV in alkali halides and alkaline-earth fluorides. The DFT code gives the levels and the moments. Our own scripts find the band edges, taking levels between the k-mesh's points from a like hybrid of shorter range."}, "notes": ["The DFT code calculated the crystal as relaxed in r²SCAN, with no atom moved, in LC-ωPBE, which has no exact exchange at short range and 100% at long range, on PBE."], "structure": {"cell": {"a": 5.46, "b": 7.935, "c": 7.137, "beta": 122.91}, "sites": [["Li", "2a", 0, 0.2395, 0], ["H", "2a", 0.0072, 0.392, 0.6063], ["H", "2a", 0.4996, 0.2269, 0.5605], ["H", "2a", 0.9039, 0.1485, 0.3317], ["Se", "2a", 0.33, 0.1008, 0.7752], ["Se", "2a", 0.6149, 0.3935, 0.2282], ["O", "2a", 0.0764, 0.0247, 0.5226], ["O", "2a", 0.171, 0.2724, 0.8038], ["O", "2a", 0.4164, 0.2904, 0.3009], ["O", "2a", 0.5792, 0.2045, 0.7204], ["O", "2a", 0.8094, 0.2291, 0.1973], ["O", "2a", 0.9015, 0.4801, 0.4811]], "relaxed_in": "r²SCAN", "starting_structure": "a measured one, of the deuterated compound, from the Crystallography Open Database"}, "values": {"band_gap_by_LC-ωPBE_in_eV": 11.46}, "notes_on_the_results": {"notes": ["Band gap (LC-ωPBE): 11.46 eV, indirect, from the zone-boundary point k = (0.5, 0, 0) to the zone-boundary point k = (0.5, 0.5, 0). The least direct gap is 11.51 eV, at the zone-boundary point k = (0.5, 0, 0). r²SCAN's own gap is 4.80 eV, and its least direct gap is 4.89 eV. Here k is in the reciprocal axes of the conventional cell."]}, "run_times": {"this_calculation": ["LC-ωPBE single point (24 atoms, 24 k-points): 46 s on 16 vCPUs (AMD EPYC).", "The DFT code, double-range-separated hybrid single point with band energies (24 atoms, 24 k-points, bands at 5 k-points): 1.9 min on 16 vCPUs (AMD EPYC).", "Together these used 43 vCPU-minutes."]}}